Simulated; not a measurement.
{"formula": "SrMgAsBr", "space_group": "R-3m", "property": "refractive index and optical absorption", "method": {"name": "r²SCAN+rVV10 by independent particles, moved to HSE06's gap, without excitons, local fields, phonons or spin–orbit coupling", "program": "dft", "known_error": "In our tests on 54 crystals with direct gaps over 1.2 eV, it missed the refractive index measured below the gap by 3% on average, while Abbe numbers were about a quarter too high, and absorption near the edge was often only half the measured."}, "notes": ["Local fields would lower the index and the absorption most for light polarised perpendicular to its layers. In our tests on four layered semiconductors, that index less the one within the layers was 0.2 to 0.6 too high, so a large birefringence may be half the real one, and a small one many times too small or of the wrong sign.", "The onsets share the error of HSE06's gap. In our tests on 150 semiconductors to which it gave 1 to 4 eV, HSE06 missed the measured gap by 0.3 eV on average, and was up to about 1 eV too narrow in ionic ones.", "Coordinates of k are in the reciprocal axes of the conventional cell.", "The remaining notes are on the crystal's structure and ground state.", "The gap in r²SCAN+rVV10 is typically 20 to 30% too narrow, by our tests."], "caution": "Some of these results are doubtful; see the notes after them.", "values": {"refractive_index_at_long_wavelengths": 2.31, "electronic_permittivity": 5.32, "refractive_index_at_589_nm": 2.48, "refractive_index_at_589_nm_by_polarisation": {"across c": 2.51, "along c": 2.43}, "birefringence_at_long_wavelengths": 0.044, "birefringence_at_589_nm": 0.083, "abbe_number": null, "onset_of_direct_absorption_at_1_per_μm_eV": 3.06, "onset_above_band_gap_eV": 0.57, "onset_of_direct_absorption_at_10_per_μm_eV": 3.63, "direct_absorption_at_589_nm_per_μm": 0, "efficiency_of_an_ideal_solar_cell_0.5_μm_thick_by_direct_absorption_percent": 3.1}, "structure": {"cell": {"a": 4.434, "c": 40.697}, "sites": [["Sr", "6c", 0, 0, 0.0907], ["Mg", "6c", 0, 0, 0.3101], ["As", "6c", 0, 0, 0.3764], ["Br", "6c", 0, 0, 0.2032]], "relaxed_in": "r²SCAN+rVV10", "starting_structure": "a calculated one from the Alexandria database"}, "ground_state": {"method": "r²SCAN+rVV10", "program": "dft", "energy_above_hull_meV_per_atom": 28, "magnetic_order": "none"}, "notes_on_the_results": {"notes": ["Every transition is moved up by 0.24 eV, which makes the least direct gap 2.99 eV, as in HSE06. The band gap in HSE06 is 2.49 eV, and without phonons nothing is absorbed between the two.", "The transition across r²SCAN+rVV10's least direct gap, at the zone-boundary point k = (0, 0.5, 1), is forbidden or nearly so: its Kane energy 2|p|²/m is under 0.01 eV. The first transition at that point whose mean Kane energy is 1 eV or more lies 0.69 eV higher.", "Some polarisation reaches 1 per μm at 3.05 eV, and at 3.40 eV all of them do, a spread of 0.35 eV. By axis, it is first reached at 3.05 eV across c and 3.40 eV along c.", "Up to 10 eV, the mean ε₂, smoothed by 0.1 eV, has peaks of 9.5 at 4.1 eV, 8.2 at 5.0 eV, 9.9 at 5.7 eV and 3.3 at 8.1 eV.", "The mean index rises by 0.1618 from 656 to 486 nm, for an Abbe number of 9.2, which doesn't count, since with phonons the crystal would absorb some of that light across its indirect gap.", "Sunlight (AM1.5G) offers 6.3 mA/cm² above the band gap of 2.49 eV, of which a film 500 nm thick on a mirror, with no reflection at its front, absorbs 1.5 by direct transitions. With only the radiative loss of a perfect absorber with that gap, a film's efficiency would be 3.1%. With so indirect a gap a real film also absorbs with a phonon's help, as silicon does, and could be far more efficient.", "Spin–orbit coupling, which is left out, narrows the band gap by 0.09 eV, and may move the onsets by as much."]}, "run_times": {"this_property": ["HSE06 single point with band energies (8 atoms, 49 k-points, bands at 3 k-points): 24 s on 16 vCPUs (Intel Xeon).", "r²SCAN+rVV10 single point with independent-particle optics (8 atoms, 100 k-points, 94 bands, k·p interpolation between the k-points): 55 s on 4 vCPUs (Intel Xeon).", "r²SCAN+rVV10 single point with independent-particle optics (8 atoms, 100 k-points, 1 k-point for the optics, 28 empty bands): 19 s on 4 vCPUs (Intel Xeon).", "Together these used 11 vCPU-minutes."]}}